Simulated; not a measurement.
{"formula": "Ti2FePdBi2", "space_group": "I-42d", "property": "orbital make-up of the electronic states", "method": {"name": "r²SCAN, with Löwdin's projections of the states", "program": "our DFT code", "known_error": "In our tests on 61 crystals, our DFT code and VASP agreed within 0.05 eV on a centre and 1 point on a share nine times in ten, but another choice of orbitals often changes a share by 10 to 60% of itself, and typically moves a centre by 0.1 eV, or by 0.3 for an early metal's d and 0.7 for a metal's p."}, "notes": ["Our DFT code projects the states on free atoms' orbitals, made orthogonal by Löwdin's method, and our own script averages over energy, so counts and shares are approximate.", "A shell's centre is the mean energy of the middle 80% of its filled states, over all its element's atoms, and its marks are the means around their 10% and 90% points. Its count includes its share of the bonds, so a formally empty shell has one too.", "Energies are from the valence-band top, and states are counted down to −12 eV, or −17 for Ti 3d, Bi 6s and Bi 6p. A shell may have gaps between its marks, so its centre is a mean and needn't be a level. Weight in a distant band can pull a mark far out, and the centre too.", "The shares of the highest filled and the lowest empty state are means over any states that are degenerate with them. Those within 0.3 eV can differ, since a flatter band nearby can outweigh that state.", "The rest of the states lies in shells that aren't named, such as most elements' outer s, or in no orbital, as between the atoms. Most metals' empty p shells aren't projected on, so their neighbours' counts and shares take in part of that weight.", "These states are calculated without spin–orbit coupling, which would split Bi 6p.", "The remaining notes are on the crystal's structure and ground state.", "r²SCAN puts the magnetic metals Cr, Fe and Co too low in energy beside many of their compounds, so one that has been made can seem unstable, most of all where that element is among its competing phases.", "Without spin–orbit coupling, the gap in r²SCAN of a compound of Pb, Bi or Po can be far wider than the real one, as it is in PbTe and Bi₂Te₃.", "r²SCAN can choose the wrong magnetic order, or give one to a crystal that really has none."], "structure": {"cell": {"a": 6.231, "c": 12.333}, "sites": [["Ti", "8d", 0.2357, 0.25, 0.125], ["Fe", "4a", 0, 0, 0], ["Pd", "4b", 0, 0, 0.5], ["Bi", "8d", 0.7611, 0.25, 0.125]], "relaxed_in": "r²SCAN", "starting_structure": "a calculated one from the Open Quantum Materials Database"}, "values": {"filled_shells": {"Ti 3d": {"electrons_per_atom": 2.9, "centre_eV": -1.98, "lower_mark_eV": -4.8, "upper_mark_eV": -0.7}, "Fe 3d": {"electrons_per_atom": 7.0, "centre_eV": -2.27, "lower_mark_eV": -3.7, "upper_mark_eV": -0.9}, "Pd 4d": {"electrons_per_atom": 9.2, "centre_eV": -4.38, "lower_mark_eV": -5.4, "upper_mark_eV": -2.8}, "Bi 6s": {"electrons_per_atom": 1.7, "centre_eV": -12.06, "lower_mark_eV": -12.6, "upper_mark_eV": -8.9}, "Bi 6p": {"electrons_per_atom": 3.8, "centre_eV": -3.82, "lower_mark_eV": -5.8, "upper_mark_eV": -1.6}}, "shares_within_0.3_eV_of_the_valence_band_top_percent": {"Fe 3d": 47, "Ti 3d": 36, "Bi 6p": 6, "Pd 4d": 2, "Bi 6s": 1, "the rest": 9}, "shares_within_0.3_eV_of_the_conduction_band_bottom_percent": {"Ti 3d": 77, "Fe 3d": 7, "Bi 6p": 7, "Pd 4d": 5, "Bi 6s": 1, "the rest": 3}, "shares_of_the_highest_filled_state_percent": {"Fe 3d": 54, "Ti 3d": 26, "Bi 6p": 5, "Pd 4d": 2, "Bi 6s": 2, "the rest": 12}, "shares_of_the_lowest_empty_state_percent": {"Ti 3d": 58, "Fe 3d": 20, "Bi 6p": 11, "Pd 4d": 5, "the rest": 6}}, "ground_state": {"method": "r²SCAN", "program": "our DFT code", "energy_above_hull_meV_per_atom": 46, "magnetic_order": "ferrimagnetic"}, "run_times": {"this_property": ["Our DFT code, r²SCAN single point with density of states (12 atoms, 6×6×6 k-mesh, 10×10×10 k-mesh for the density of states, spin-polarised): 92 s on 16 vCPUs (AMD EPYC)."]}}